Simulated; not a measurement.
{"formula": "KBi4F13", "space_group": "I-4", "property": "point defect", "of": {"defect": "K vacancy"}, "method": {"name": "HSE06 supercell at one k-point, with the atoms held where r²SCAN left them after a search in PBEsol, and corrected for its size", "program": "VASP 6.6.1, with our DFT code for the band gap and the permittivities, and pydefect 0.10.1 for the correction", "known_error": "This sort of defect wasn't checked systematically, but donors' levels deeper than 0.1 eV were 0.3 eV from measured ones on average, and anion vacancies' 0.5 eV; it binds localised holes less deeply than our study in r²SCAN, by up to 2 eV in the widest gaps."}, "notes": ["Charges from +1 to −1 were calculated, in a supercell of 72 atoms whose images lie 11.1 Å apart. There, at one mean-value k-point, away from Γ, VASP relaxed seven defect structures with PBEsol, and then, with r²SCAN, the best at each charge that the defect held. A relaxation stops, often at its first step in the second functional, once it is predicted to gain under 4 meV more in the first or 8 meV in the second, and that gain is counted. One that runs out of steps may have up to 50 meV left. The size correction (after Kumagai and Oba) uses a static permittivity of 19 to 31 by axis.", "In such a compound of Bi, HSE06's gap may be too wide as well as too narrow, and the levels' depths err with it.", "The remaining notes are on the crystal's structure and ground state.", "Without spin–orbit coupling, the gap in r²SCAN of a compound of Pb, Bi or Po can be far wider than the real one, as it is in PbTe and Bi₂Te₃.", "With spin–orbit coupling a gap in r²SCAN is usually too narrow, so it needn't be nearer the real one than the gap without."], "caution": "Some of these results are doubtful; see the notes after them.", "structure": {"cell": {"a": 9.131, "c": 6.227}, "sites": [["K", "2a", 0, 0, 0], ["Bi", "8g", 0.0552, 0.2998, 0.5072], ["F", "2c", 0, 0.5, 0.25], ["F", "8g", 0.0636, 0.3579, 0.893], ["F", "8g", 0.0879, 0.8561, 0.6723], ["F", "8g", 0.118, 0.7664, 0.2759]], "relaxed_in": "r²SCAN", "starting_structure": "a guess, made by putting other elements into another crystal's structure, and relaxing or resizing it with learned potentials"}, "values": {"host_band_gap_eV": 6.61, "stable_charges": [0, -1], "further_charges_may_be_stable": true, "transition_levels": [{"charges": "0/-1", "above_valence_band_eV": null, "below_conduction_band_eV": null}]}, "ground_state": {"method": "r²SCAN", "program": "our DFT code", "energy_above_hull_meV_per_atom": 0, "magnetic_order": "none"}, "notes_on_the_results": {"notes": ["VASP then ran HSE06 on two of the defect's structures and on the perfect cell, with the atoms held. Those are the states that were stable in r²SCAN or might become so, and the hybrid hasn't tested any other charge. The valence-band top is the perfect cell's highest level, moved by r²SCAN's step from its k-point to the true top, and the gap of 6.6 eV is HSE06's by our DFT code. These values leave out spin–orbit coupling, which narrows the ground state's gap by 0.80 eV.", "As the Fermi level rises through the gap, the defect's charge goes from 0 to −1. (0/−1) isn't settled: at a charge of 0, the study in r²SCAN, with self-interaction taken out, traps its hole, and the hybrid binds it less than that study does, and by under 0.6 eV if at all, on a structure from that study. It isn't known whether the defect can turn positive.", "Counting from the valence-band top, the study from r²SCAN's energies, in the same gap, has (0/−1) at 1.25 eV. That study's energy at a charge of 0 isn't plain r²SCAN's, whose self-interaction tends to spread a carrier. The trapped hole's energy is taken from its orbital, as calculated in the same structure without that carrier.", "At a charge of −1, its 8 nearest F (at first 2.56 to 2.94 Å away) move about 0.05 Å outwards.", "With self-interaction taken out, the study in r²SCAN traps a hole 1.25 eV from the valence-band top, at a charge of 0. Methods can differ by half an eV or more on such a carrier, even on one structure.", "These further numbers aren't settled. A state at a charge of 0 isn't counted, since a carrier is bound less than in r²SCAN with its self-interaction taken out. If it is counted, then by HSE06's own states, at 0 and −1, (0/−1) lies 0.02 eV above the valence-band top.", "No starting structure put a second hole into the first one's distortion, so a state with two may lie lower than any here, which would deepen its level or add one."]}, "run_times": {"this_property": ["Our DFT code, HSE06 single point with band energies (18 atoms, 3×3×3 k-mesh, bands at 3 k-points): 64 s on 16 vCPUs (Intel Xeon).", "Our DFT code, r²SCAN single point with band energies (18 atoms, 5×5×5 k-mesh, bands at 4 k-points): 26 s on 4 vCPUs (Intel Xeon).", "Our DFT code, r²SCAN DFPT Γ-point phonons, permittivity and Born charges with their ground state (18 atoms, 32 k-points, further k-points of its own for the field's response): 33 s on 16 vCPUs (AMD EPYC).", "pydefect, finite-size charge corrections, 16 runs: 2 to 4 s each on 4 vCPUs, summing to 38 s.", "Its runs, timed or not, include those on the perfect crystal, and the semilocal search for the defect's structures."]}}